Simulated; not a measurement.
{"formula": "Sc2MgZn3", "space_group": "P-3m1", "property": "surface energy and work function", "of": {"face": "(0 0 0 1)", "termination": "half a plane of Mg, with Zn at 1.04 Å beneath it as cut"}, "method": {"name": "r²SCAN on a slab", "program": "dft", "known_error": "In our r²SCAN tests, work functions were 0.2 eV too low on average and up to 0.7 (37 faces of 16 crystals), and five elements' mean surface energies within 21% of measurement; compounds' are untested."}, "notes": ["The surface stress is rough: in our test on one face of a metal, it went from 0.8 to 1.9 N/m with the mesh and the thickness.", "The cut leaves half of one plane on each side, and a face that ends in a whole plane can have very different values.", "The cut breaks 21.4 Mg–Zn (2.87 to 2.88 Å), 16.0 Sc–Mg (3.23 Å) and 10.7 Sc–Zn (2.84 Å) bonds per nm², for the two new faces together.", "The slab is bare and stoichiometric. A learned potential (PET-OMat) chose its cut and starting positions, from which r²SCAN relaxed it. A reconstruction may have been missed, and no other thickness was tried."], "values": {"surface_energy_J_per_m2": 1.35, "work_function_eV": 3.86, "tensile_surface_stress_averaged_over_directions_N_per_m": 0.7, "outer_atoms_move_out_from_slab_middle_A": {"Mg": -0.09}}, "structure": {"cell": {"a": 4.649, "c": 5.731}, "sites": [["Sc", "2d", "1/3", "2/3", 0.3147], ["Mg", "1a", 0, 0, 0], ["Zn", "1b", 0, 0, 0.5], ["Zn", "2d", "1/3", "2/3", 0.8184]], "relaxed_in": "r²SCAN", "starting_structure": "a guess, made by putting other elements into another crystal's structure, and relaxing or resizing it with learned potentials", "slab": {"atoms": 36, "thickness_A": 17.2, "surface_cell": {"a": 4.65, "b": 8.05, "gamma": 90.0}}}, "ground_state": {"method": "r²SCAN", "program": "dft", "energy_above_hull_meV_per_atom": 9, "magnetic_order": "none"}, "notes_on_the_results": {"notes": ["Another cut of this face gives 1.37 J/m², as the mean of its two sides."]}, "run_times": {"this_property": ["The learned potential PET-OMat, first guess at the structure, which DFT may not use (6 atoms): 7 s on 4 vCPUs (AMD EPYC).", "The learned potential PET-OMat, screening and relaxations of candidate slabs, 3 runs (at most 112 atoms): from 29 s (1 face) to 2.8 min (14 faces) on 16 vCPUs (AMD EPYC), summing to 3.8 min.", "r²SCAN relaxation in a fixed cell, 5 runs (cell with vacuum): from 28 s (18 atoms, 64 k-points, 4 steps) to 1.7 min (48 atoms, 28 k-points, 5 steps) on 16 vCPUs (Intel Xeon), summing to 5.7 min.", "r²SCAN single point, 7 runs: from 19 s (18 atoms, 144 k-points, cell with vacuum) to 93 s (36 atoms, 84 k-points, cell with vacuum) on 16 vCPUs, summing to 6.5 min.", "r²SCAN single point, 3 runs (6 atoms): from 22 s (12×12×12 k-mesh) to 1.7 min (2,040 k-points) on 4 vCPUs (Intel Xeon), summing to 3.7 min.", "Together these used 4.5 vCPU-hours.", "These runs were for 5 cuts of its faces together."]}}